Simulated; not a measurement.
{"formula": "SrPt4Ga6", "space_group": "P-6m2", "property": "Bader charges", "method": {"name": "r²SCAN, with Bader's analysis of the density", "program": "our DFT code", "known_error": "In our tests on over 100 crystals, our DFT code's and VASP's mean charges of an element differed by 0.01 e in the median, and by about 0.3 e at most, in perchlorates, where our DFT code's match a calculation with all the electrons."}, "notes": ["Sites are numbered by element in the order of the structure's list, and are given only where an element's atoms differ by 0.05 e or more.", "A Bader charge is not an oxidation state: in a salt it's usually smaller, and in an alloy it also counts how the atoms share the space.", "Our own script averages the atoms' charges, and gives any maximum of the density on a bond between two like atoms of a non-metal or metalloid to those atoms.", "Electrons between the atoms, as in an electride, count as an atom's unless the density has a maximum there.", "The values leave out spin–orbit coupling."], "values": {"mean_charges_e": {"Sr": 1.42, "Pt": -1.24, "Ga": 0.59}, "charges_of_unlike_sites_e": {"Pt1": -1.51, "Pt2": -1.15, "Ga1": 0.66, "Ga2": 0.51}, "mean_basin_volumes_Å3": {"Sr": 17.6, "Pt": 22.7, "Ga": 13.8}}, "structure": {"cell": {"a": 7.372, "c": 4.056}, "sites": [["Sr", "1a", 0, 0, 0], ["Pt", "1c", "1/3", "2/3", 0], ["Pt", "3k", 0.7954, 0.2046, 0.5], ["Ga", "3j", 0.5331, 0.4669, 0], ["Ga", "3k", 0.1972, 0.8028, 0.5]], "relaxed_in": "r²SCAN", "starting_structure": "a calculated one from the Alexandria database"}, "ground_state": {"method": "r²SCAN", "program": "our DFT code", "energy_above_hull_meV_per_atom": 8, "magnetic_order": "none"}, "run_times": {"this_property": ["Our DFT code, r²SCAN single point with Bader charges (11 atoms, 588 k-points): 40 s on 4 vCPUs (AMD EPYC)."]}}